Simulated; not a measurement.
{"formula": "Hf2ON2", "space_group": "I4/mmm", "property": "point defect", "of": {"defect": "S on N's site"}, "method": {"name": "HSE06 supercell at one k-point, with the atoms held where r²SCAN left them after a search in PBEsol, and corrected for its size", "program": "VASP 6.6.1, with our DFT code for the band gap and the permittivities, and pydefect 0.10.1 for the correction", "known_error": "Twenty donors' levels were 0.13 eV from measured ones on average, but the eight deeper than 0.1 eV were 0.3 off and the worst 1.2."}, "notes": ["Charges from +1 to −1 were calculated, in a supercell of 60 atoms whose images lie 10.9 Å apart. There, at one mean-value k-point, away from Γ, VASP relaxed eight defect structures with PBEsol, and then, with r²SCAN, the best at each charge that the defect held. A relaxation stops, often at its first step in the second functional, once it is predicted to gain under 4 meV more in the first or 8 meV in the second, and that gain is counted. One that runs out of steps may have up to 50 meV left. The size correction (after Kumagai and Oba) uses a static permittivity of 6.4 to 15.0 by axis.", "VASP then ran HSE06 on three of the defect's structures and on the perfect cell, with the atoms held. Those are the states that were stable in r²SCAN or might become so, and the hybrid hasn't tested any other charge. The valence-band top is the perfect cell's highest level, moved by r²SCAN's step from its k-point to the true top, and the gap of 3.0 eV is HSE06's by our DFT code. These values leave out spin–orbit coupling, which hardly changes the ground state's gap.", "The remaining notes are on the crystal's structure and ground state.", "The gap in r²SCAN is typically 20 to 30% too narrow, by our tests."], "caution": "Some of these results are doubtful; see the notes after them.", "values": {"host_band_gap_eV": 3.02, "stable_charges": [1, -1], "transition_levels": [{"charges": "+1/-1", "above_valence_band_eV": 2.67, "below_conduction_band_eV": 0.36}]}, "structure": {"cell": {"a": 3.991, "c": 10.852}, "sites": [["Hf", "4e", 0, 0, 0.179], ["O", "2a", 0, 0, 0], ["N", "4d", 0, 0.5, 0.25]], "relaxed_in": "r²SCAN", "starting_structure": "a calculated one from the Open Quantum Materials Database"}, "ground_state": {"method": "r²SCAN", "program": "our DFT code", "energy_above_hull_meV_per_atom": 46, "magnetic_order": "none"}, "notes_on_the_results": {"notes": ["As the Fermi level rises through the gap, the defect's charge goes from +1 to −1. (+1/−1) lies 2.67 eV above the valence-band top and 0.36 eV below the conduction-band bottom. It takes more than one electron at once (negative U), and there the charge 0 lies 0.15 eV higher.", "Counting from the valence-band top, the study from r²SCAN's energies, in the same gap, has (+1/0) at 2.40 eV; (0/−1) at 2.44 eV.", "At a charge of +1, it has 4 Hf at 2.39 Å and 4 N at 2.85 Å, where N had 4 Hf at 2.14 Å and 4 N at 2.82 Å. At a charge of −1, it has 4 Hf at 2.66 to 2.92 Å, 2 O at 2.94 Å and 1 N at 3.09 Å, where N had 4 Hf at 2.14 Å (of which 2 Hf are now 3.55 to 4.22 Å away), and lies 2.6 Å off the site, and 2 O atoms have moved 0.8 Å away from the defect's site.", "At a charge of −1 the extra electrons spread widely from each of the search's usual starting structures that settled in PBEsol, whose conduction band lies too low. So three distorted starting structures were relaxed again at a k-point where that band lies 0.53 eV higher. The lowest structure that kept those electrons localised was relaxed in r²SCAN at the usual k-point, and kept them there too.", "At a charge of −1 it has moved so far that it is really an interstitial beside a vacancy. Only the nearest neighbours are listed, so longer bonds may be left out.", "HSE06 often makes so wide a gap too narrow, by a few tenths of an eV or, in the widest, by over 2 eV, so levels may lie further from one edge or both than is given, and one just inside the true gap may be missed.", "The remaining notes are on the crystal's structure and ground state.", "The crystal's relaxation began in space group C2/m with 5 atoms in the primitive cell, and ended within 0.03 Å of the higher symmetry of space group I4/mmm.", "The crystal lies 46 meV per atom above another structure of this formula, one from the Materials Project in space group P1."]}, "run_times": {"this_property": ["Our DFT code, r²SCAN single point, 2 runs (5 atoms): 4 s (128 k-points) and 6 s (512 k-points) on 4 vCPUs (AMD EPYC).", "Our DFT code, HSE06 single point with band energies (5 atoms, 128 k-points, bands at 5 k-points): 42 s on 16 vCPUs (AMD EPYC).", "Our DFT code, r²SCAN single point with band energies (5 atoms, 243 k-points, bands at 4 k-points): 5 s on 4 vCPUs (AMD EPYC).", "Our DFT code, r²SCAN DFPT Γ-point phonons, permittivity and Born charges with their ground state (5 atoms, 192 k-points, 768-point k-mesh for the field's response in a reduced basis, 2,160-point k-mesh for the sum of the electric susceptibility): 2.3 min on 16 vCPUs (AMD EPYC).", "pydefect, finite-size charge corrections, 11 runs: 2 to 4 s each on 4 vCPUs, summing to 27 s.", "Its runs, timed or not, include those on the perfect crystal, and the semilocal search for the defect's structures."]}}